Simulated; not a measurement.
{"material": "Pm-3m FeCo(110) on P-6m2 WC(10-10)", "family": "joints between two conductors", "design": {"substrate": "WC", "film": "FeCo", "fit": 1}, "method": "One abrupt interface between two stoichiometric slabs in vacuum, at 0 K, with the film strained to the substrate. Each crystal was relaxed beforehand in r²SCAN+rVV10 in VASP. The learned potential PET-MAD ranked its faces and endings, and with D3 chose the arrangement, and but for a ferromagnet set the film's thinning and inner displacements and each slab's far face, which DFT holds as they are. r²SCAN+rVV10 in our DFT code (PAW, 480 eV, dipole correction) relaxed up to 6 Å on each side of the interface, and the same atoms of each slab alone, for up to three pairs of endings. The values are those of the pair with the highest work of separation less what its two cuts cost in the potential.", "check_against_measurements": {"summary": "The works were compared with published values for 30 pairs. The 6 pairs of solid elements, whose values rest on estimated surface energies, were 0.27 J/m² off (root mean square), but the 24 of a metal on a carbide, nitride or boride, mostly measured as liquid drops and then raised by 28% (the median by which the solid metals' calculated surface energies exceed their liquids' measured surface tensions), were 1.3 J/m² too high on average, and their differences hardly beat predicting none (1.15 against 1.26 J/m²). The work functions of 41 faces, nearly all of elements, were 0.31 eV off, and 0.11 eV too low on average. Works between other compounds, and the distance, are unchecked. About a fifth of the library was added after this comparison: most of its magnets, ordered alloys and semimetals, every crystal of over 24 atoms, and those with Pr, Nd or a noble gas.", "properties": {"work of separation": {"bar": "missed, with an error in a change of 1.18 J/m², against a bar of 0.45 and 1.44 for predicting no change", "least_change_taken_as_resolved": "1.45 J/m²"}, "contact potential": {"bar": "missed, with an error in a change of 0.41 eV, against a bar of 0.30 and 0.82 for predicting no change", "least_change_taken_as_resolved": "0.45 eV"}}}, "warnings": ["Nothing tests whether the two crystals would react, or whether this interface could be grown. Other faces, endings or oxygen contents can give very different values."], "substrate": {"formula": "WC", "space_group": "P-6m2", "lattice_lengths_A": [2.905, 2.905, 2.833], "face": "(10-10)", "cells_in_the_ending": 1, "outer_planes_before_relaxing": "C, W at 0.8 Å, C at 2.5 Å", "bare_work_function_eV": 5.46}, "film": {"formula": "FeCo", "space_group": "Pm-3m", "lattice_lengths_A": [2.828, 2.828, 2.828], "face": "(110)", "cells_in_the_ending": 1, "outer_planes_before_relaxing": "FeCo, FeCo at 2.0 Å", "bare_work_function_eV": 5.07}, "fit": "3 cells of FeCo(110) on 4 of WC(10-10), with [001] along [0001], in 32.9 Å² and 76 atoms; the film is strained by +0.2% and −3.1% in the plane and +1.6% along its normal", "values": {"work_of_separation_J_per_m2": 4.86, "shortest_distance_across_A": 1.89, "contact_potential_eV": -0.39}, "standard_errors": {}, "definitions": {"work_of_separation_J_per_m2": "The energy to part the interface into two relaxed slabs, with the film still strained.", "shortest_distance_across_A": "The shortest distance between an atom of the substrate and one of the film.", "contact_potential_eV": "The film's work function less the substrate's, on the bare faces that join."}, "search": ["the learned potential PET-MAD, with D3's dispersion, relaxed 32 placings, and has a work of separation of 5.39 J/m² for this one", "WC ends, before relaxing and in one cell of its face, in C, W at 0.8 Å, C at 2.5 Å", "FeCo ends, before relaxing and in one cell of its face, in FeCo, FeCo at 2.0 Å", "the potential has no spin, and was given Cr in place of Fe and Ni in place of Co", "in the search, ferromagnetic FeCo kept its bulk's structure throughout"], "other_endings": [], "bonding": "shortest distance across 1.89 Å (Co–C, the film's atom first); contacts within 1.17 times their covalent radii and 0.7 Å of both atoms' shortest: Co–C 9.1 per nm² at 1.89–2.03 Å, Fe–C 18.2 per nm² at 2.14–2.35 Å, Fe–W 9.1 per nm² at 2.61–2.84 Å", "structure": {"cell_A": [[2.833, 0.0, 0.0], [0.0, 11.62, 0.0], [0.0, 0.0, 35.84]], "symbols": "W C W C W C W C W C W C W C W C W C W C W C W C W C W C W C W C W C W C W C W C Fe Co Fe Co Fe Co Fe Co Fe Co Fe Co Fe Co Fe Co Fe Co Fe Co Fe Co Fe Co Fe Co Fe Co Fe Co Fe Co Fe Co Fe Co", "substrate_atoms": 40, "positions_from_the_learned_potential_A": [[2.83, 11.62, 6.62], [1.41, 1.45, 7.34], [2.83, 1.45, 9.05], [1.41, 11.62, 9.9], [0.0, 0.0, 11.58], [1.42, 1.45, 12.42], [0.0, 1.45, 14.05], [1.42, 11.6, 14.87], [0.0, 0.02, 16.54], [1.42, 1.45, 17.19], [2.83, 2.9, 6.62], [1.41, 4.36, 7.34], [2.83, 4.36, 9.05], [1.41, 2.9, 9.9], [0.0, 2.9, 11.58], [1.42, 4.36, 12.42], [0.0, 4.38, 14.1], [1.42, 2.92, 14.87], [0.0, 2.88, 16.54], [1.42, 4.2, 17.51], [2.83, 5.81, 6.62], [1.41, 7.26, 7.34], [2.83, 7.26, 9.05], [1.41, 5.81, 9.9], [0.0, 5.81, 11.58], [1.42, 7.26, 12.42], [0.0, 7.26, 14.16], [1.42, 5.81, 15.0], [0.0, 5.79, 16.72], [1.42, 7.26, 17.58], [2.83, 8.71, 6.62], [1.41, 10.17, 7.34], [2.83, 10.17, 9.05], [1.41, 8.71, 9.9], [0.0, 8.71, 11.58], [1.42, 10.17, 12.42], [0.0, 10.15, 14.1], [1.42, 8.71, 15.0], [0.0, 8.73, 16.72], [1.42, 10.32, 17.52], [0.01, 1.45, 29.22], [1.42, 3.38, 29.22], [0.01, 3.38, 27.19], [1.42, 1.45, 27.19], [0.01, 1.45, 25.16], [1.42, 3.38, 25.16], [0.01, 3.38, 23.13], [1.42, 1.45, 23.13], [0.01, 1.45, 21.09], [1.42, 3.38, 21.09], [0.01, 3.38, 19.06], [1.42, 1.45, 19.06], [0.01, 9.19, 29.22], [1.42, 11.13, 29.22], [0.01, 11.13, 27.19], [1.42, 9.19, 27.19], [0.01, 9.19, 25.16], [1.42, 11.13, 25.16], [0.01, 11.13, 23.13], [1.42, 9.19, 23.13], [0.01, 9.19, 21.09], [1.42, 11.13, 21.09], [0.01, 11.13, 19.06], [1.42, 9.19, 19.06], [0.01, 5.32, 29.22], [1.42, 7.26, 29.22], [0.01, 7.26, 27.19], [1.42, 5.32, 27.19], [0.01, 5.32, 25.16], [1.42, 7.26, 25.16], [0.01, 7.26, 23.13], [1.42, 5.32, 23.13], [0.01, 5.32, 21.09], [1.42, 7.26, 21.09], [0.01, 7.26, 19.06], [1.42, 5.32, 19.06]], "relaxed_positions_A": [[2.83, 11.62, 6.62], [1.41, 1.45, 7.34], [2.83, 1.45, 9.05], [1.41, 11.62, 9.9], [0.0, 0.0, 11.58], [1.42, 1.45, 12.42], [-0.0, 1.45, 14.06], [1.42, 11.61, 14.88], [-0.0, 0.02, 16.55], [1.42, 1.46, 17.18], [2.83, 2.9, 6.62], [1.41, 4.36, 7.34], [2.83, 4.36, 9.05], [1.41, 2.9, 9.9], [0.0, 2.9, 11.58], [1.42, 4.36, 12.42], [-0.0, 4.37, 14.09], [1.42, 2.92, 14.88], [-0.0, 2.89, 16.54], [1.42, 4.3, 17.41], [2.83, 5.81, 6.62], [1.41, 7.26, 7.34], [2.83, 7.26, 9.05], [1.41, 5.81, 9.9], [0.0, 5.81, 11.58], [1.42, 7.26, 12.42], [-0.0, 7.26, 14.13], [1.42, 5.81, 14.97], [0.0, 5.79, 16.66], [1.42, 7.26, 17.5], [2.83, 8.71, 6.62], [1.41, 10.17, 7.34], [2.83, 10.17, 9.05], [1.41, 8.71, 9.9], [0.0, 8.71, 11.58], [1.42, 10.17, 12.42], [-0.0, 10.15, 14.09], [1.42, 8.71, 14.97], [0.0, 8.74, 16.66], [1.42, 10.23, 17.42], [0.0, 1.44, 29.2], [1.42, 3.37, 29.2], [0.0, 3.37, 27.17], [1.42, 1.44, 27.17], [0.0, 1.44, 25.14], [1.42, 3.37, 25.14], [0.0, 3.37, 23.12], [1.42, 1.44, 23.12], [0.0, 1.43, 21.08], [1.42, 3.37, 21.12], [0.0, 3.45, 19.09], [1.42, 1.43, 19.07], [0.0, 9.18, 29.2], [1.42, 11.12, 29.2], [0.0, 11.12, 27.17], [1.42, 9.18, 27.17], [0.0, 9.18, 25.14], [1.42, 11.12, 25.14], [0.0, 11.12, 23.12], [1.42, 9.18, 23.13], [0.0, 9.17, 21.12], [1.42, 11.11, 21.12], [0.0, 11.03, 19.09], [1.42, 9.11, 19.12], [0.0, 5.31, 29.2], [1.42, 7.25, 29.2], [0.0, 7.25, 27.17], [1.42, 5.31, 27.17], [0.0, 5.31, 25.14], [1.42, 7.25, 25.14], [0.0, 7.25, 23.13], [1.42, 5.31, 23.13], [0.0, 5.31, 21.13], [1.42, 7.24, 21.13], [0.0, 7.24, 19.1], [1.42, 5.36, 19.13]], "largest_force_eV_per_A": 0.07}, "run_times": ["structure search with the learned potential PET-MAD and D3 (76 atoms): 115 s on 16 vCPUs (AMD EPYC).", "r²SCAN+rVV10 relaxation of a slab in our DFT code (76 atoms): 3,501 s on 16 vCPUs (AMD EPYC).", "r²SCAN+rVV10 single point of a slab in our DFT code (76 atoms): 5,046 s on 16 vCPUs (AMD EPYC).", "r²SCAN+rVV10 relaxation of a slab in our DFT code, 2 runs (36 to 40 atoms): 47 to 98 s each on 16 vCPUs (AMD EPYC).", "r²SCAN+rVV10 single point of a slab in our DFT code, 2 runs (36 to 40 atoms): 42 to 58 s each on 16 vCPUs (AMD EPYC)."]}